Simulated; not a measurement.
{"formula": "K4La3BiO8", "space_group": "R-3m", "property": "refractive index and optical absorption", "method": {"name": "r²SCAN by independent particles, moved to HSE06's gap, without excitons, local fields, phonons or spin–orbit coupling", "program": "dft", "known_error": "In our tests on 54 crystals with direct gaps over 1.2 eV, it missed the refractive index measured below the gap by 3% on average, while Abbe numbers were about a quarter too high, and absorption near the edge was often only half the measured."}, "notes": ["If p, d or f levels of Bi form a band edge, spin–orbit coupling mixes them, which can brighten a weak or forbidden transition, though not one that parity forbids. r²SCAN misplaces the f levels of La, so the transitions from or to them are unreliable.", "The onsets share the error of HSE06's gap. In our tests on 56 compounds of Tl, Pb or Bi, HSE06 without spin–orbit coupling missed the measured gap by 0.5 eV on average, and was usually too wide.", "Coordinates of k are in the reciprocal axes of the conventional cell.", "The remaining notes are on the crystal's structure and ground state.", "With spin–orbit coupling a gap in r²SCAN is usually too narrow, so it needn't be nearer the real one than the gap without."], "caution": "Some of these results are doubtful; see the notes after them.", "structure": {"cell": {"a": 7.361, "c": 18.676}, "sites": [["K", "3a", 0, 0, 0], ["K", "9e", 0.5, 0, 0], ["La", "9d", 0.5, 0, 0.5], ["Bi", "3b", 0, 0, 0.5], ["O", "6c", 0, 0, 0.2308], ["O", "18h", 0.1671, 0.8329, 0.1009]], "relaxed_in": "r²SCAN", "starting_structure": "a calculated one from the Alexandria database"}, "values": {"refractive_index_at_long_wavelengths": 1.96, "electronic_permittivity": 3.84, "refractive_index_at_589_nm": 2.01, "refractive_index_at_589_nm_by_polarisation": {"across c": 2.06, "along c": 1.92}, "birefringence_at_long_wavelengths": 0.124, "birefringence_at_589_nm": 0.136, "abbe_number": 25, "onset_of_direct_absorption_at_1_per_μm_eV": 4.59, "onset_above_band_gap_eV": 0.29, "onset_of_direct_absorption_at_10_per_μm_eV": 4.59, "direct_absorption_at_589_nm_per_μm": 0, "efficiency_of_an_ideal_solar_cell_0.5_μm_thick_by_direct_absorption_percent": 0.0}, "ground_state": {"method": "r²SCAN", "program": "dft", "energy_above_hull_meV_per_atom": 28, "magnetic_order": "none"}, "notes_on_the_results": {"notes": ["Every transition is moved up by 0.68 eV, which makes the least direct gap 4.59 eV, as in HSE06. The band gap in HSE06 is 4.30 eV, and without phonons nothing is absorbed between the two. The calculated cell is nearly 4 copies of a smaller one, whose bands it folds together, so the least direct gap here may be an indirect gap of that smaller cell.", "The transition across r²SCAN's least direct gap, at the zone-boundary point k = (0.5, 0, 0.5) in this cell's folded zone, is weak: its Kane energy 2|p|²/m is 0.64 eV, as a mean over polarisations (0.09 across c and 1.7 along c). The first transition at that point whose mean Kane energy is 1 eV or more lies 0.33 eV higher. But absorption is strong just above that gap, so the transition across the least direct gap doesn't describe the edge.", "Up to 12 eV, the mean ε₂, smoothed by 0.1 eV, has peaks of 5.6 at 5.7 eV, 6.0 at 7.0 eV, 3.6 at 10.5 eV and 3.5 at 11.4 eV.", "Spin–orbit coupling, which is left out, narrows the band gap by 0.48 eV, and may move the onsets by as much.", "The remaining notes are on the crystal's structure and ground state.", "Without spin–orbit coupling, a wide gap in r²SCAN of an oxide of Bi is typically within about 10% of the measured edge of absorption."]}, "run_times": {"this_property": ["HSE06 single point with band energies (16 atoms, 16 k-points, bands at 4 k-points): 26 s on 16 vCPUs (Intel Xeon).", "r²SCAN single point with independent-particle optics (16 atoms, 4×4×4 k-mesh, 160 bands, k·p interpolation between the k-points): 78 s on 4 vCPUs (Intel Xeon).", "r²SCAN single point with independent-particle optics (16 atoms, 4×4×4 k-mesh, 1 k-point for the optics, 68 empty bands): 44 s on 4 vCPUs (Intel Xeon).", "Together these used 15 vCPU-minutes."]}}